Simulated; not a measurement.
{"formula": "Sr2CaRh2", "space_group": "Immm", "property": "relaxed structure and formation energy", "method": {"name": "r²SCAN", "program": "dft", "known_error": "On alloys and other crystals with few anions or none in our tests, it missed measured formation enthalpies by 0.05 eV per atom and volumes by 1.5% on average. Its competing phases and elements may have used any of our builds. Put on one zero, their energies agreed within 0.13 meV per atom in nine of ten, but about one magnetic run in fifty ended in another state."}, "notes": ["A learned potential took the relaxation's first steps, and DFT finished it. No distortion of lower symmetry was looked for, except any that an order of spins or orbitals brings, so the crystal may be unstable against one.", "The hull is built from a list of measured and predicted phases of these elements, in the same method. Most of those were relaxed by a learned potential and then loosely by DFT, which in a few left the potential's cell as it was.", "In our tests the cohesive energies of 22 transition metals missed by 0.4 eV per atom on average, and a compound carries its elements' errors in proportion.", "The states at the Fermi level are averaged over about 0.1 eV.", "The formation energy is relative to fcc Sr (ferromagnetic in r²SCAN, unlike the real metal; the moments lower that metal by about 8 meV per Sr atom), fcc Ca and fcc Rh.", "Our list of phases has no other structure of this formula, so none was compared."], "values": {"formation_energy_eV_per_atom": -0.243, "energy_above_hull_meV_per_atom": 59, "cohesive_energy_eV_per_atom": 3.55, "band_gap_eV": 0.0, "states_at_fermi_level_per_eV_per_atom": 0.44, "unenhanced_sommerfeld_coefficient_mJ_per_K2_per_mol_of_atoms": 1.03, "density_g_per_cm3": 5.24, "volume_Å3_per_atom": 26.69, "magnetic_order": "none", "dimensions_of_bonding": 3, "is_polar": false, "nearest_neighbours_Å": {"Rh–Rh": 2.63, "Ca–Rh": 2.9, "Sr–Rh": 3.18}, "neighbours": {"Sr": "6 Rh (4 at 3.18 and 2 at 3.42 Å), 4 Ca (2 at 3.63 and 2 at 3.68 Å) and 5 Sr (1 at 3.69 and 4 at 4.01 Å)", "Ca": "4 Rh at 2.90 Å and 8 Sr (4 at 3.63 and 4 at 3.68 Å) [distorted icosahedron]", "Rh": "1 Rh at 2.63 Å, 2 Ca at 2.90 Å and 6 Sr (4 at 3.18 and 2 at 3.42 Å)"}, "lowest_mixture_of_other_formulas": [{"formula": "CaRh2", "space_group": "P6_3/mmc", "share_of_atoms": 0.475, "formation_energy_eV_per_atom": -0.448, "structure_is_by_analogy": true}, {"formula": "Sr6Rh", "space_group": "Pnma", "share_of_atoms": 0.467, "formation_energy_eV_per_atom": -0.149, "structure_is_from": "Alexandria"}, {"formula": "Ca5Rh2", "space_group": "C2/c", "share_of_atoms": 0.058, "formation_energy_eV_per_atom": -0.333, "structure_is_from": "Alexandria"}], "energy_above_that_mixture_meV_per_atom": 59}, "structure": {"cell": {"a": 4.45, "b": 6.36, "c": 9.431}, "sites": [["Sr", "4i", 0, 0, 0.3042], ["Ca", "2b", 0, 0.5, 0.5], ["Rh", "4g", 0, 0.2931, 0]], "relaxed_in": "r²SCAN", "before_relaxation": {"source": "a calculated one from the Alexandria database", "space_group": "Immm", "cell": {"a": 4.509, "b": 6.352, "c": 9.439}, "sites": [["Sr", "4i", 0, 0, 0.3026], ["Ca", "2b", 0, 0.5, 0.5], ["Rh", "4g", 0, 0.2894, 0]]}}, "notes_on_the_results": {"notes": ["No lower state came from starting with parallel or opposed spins."]}, "run_times": {"relaxation_and_ground_state": ["The learned potential PET-MAD, first guess at the structure, which DFT may not use (5 atoms): 11 s on 4 vCPUs (AMD EPYC).", "r²SCAN single point, 9 runs: from 6 s (5 atoms, 256 k-points, light settings) to 19 s (10 atoms, 128 k-points, spin-polarised, light settings) on 4 vCPUs (AMD EPYC), summing to 2.0 min.", "r²SCAN single point, 2 runs (10 atoms, 128 k-points, spin-polarised, light settings): 8 s each on 16 vCPUs (AMD EPYC).", "r²SCAN relaxation (5 atoms, 288 k-points, 4 steps): 13 s on 4 vCPUs (AMD EPYC).", "r²SCAN single point with band energies (5 atoms, 360 k-points, bands at 268 k-points): 27 s on 4 vCPUs (AMD EPYC).", "Together these used 16 vCPU-minutes."]}}